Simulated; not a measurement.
{"formula": "Ag2CdZn3Ga2S8", "space_group": "P1", "property": "point defect", "of": {"defect": "interstitial H"}, "method": {"name": "HSE06 supercell at one k-point, with the atoms held where r²SCAN left them after a search in PBEsol, and corrected for its size", "program": "VASP 6.6.1, with our DFT code for the band gap and the permittivities, and pydefect 0.10.1 for the correction", "known_error": "Hydrogen's levels were 0.09 eV from measured ones on average in eight semiconductors."}, "notes": ["Charges from +1 to −1 were calculated, in a supercell of 64 atoms whose images lie 12.2 Å apart. There, at one mean-value k-point, away from Γ, VASP relaxed twelve defect structures with PBEsol, and then, with r²SCAN, the best at each charge that the defect held. A relaxation stops, often at its first step in the second functional, once it is predicted to gain under 4 meV more in the first or 8 meV in the second, and that gain is counted. One that runs out of steps may have up to 50 meV left. The size correction (after Kumagai and Oba) uses a static permittivity of 8.6 to 9.0 by axis.", "Only its likeliest places were calculated, so a lower one may have been missed. Only the nearest neighbours are listed, so longer bonds may be left out.", "The remaining notes are on the crystal's structure and ground state.", "r²SCAN puts Cu's and Ag's filled d levels too high, so such a compound's gap is typically 0.6 to 1.1 eV too narrow, and can close."], "caution": "Some of these results are doubtful; see the notes after them.", "values": {"host_band_gap_eV": 2.66, "stable_charges": [1, -1], "transition_levels": [{"charges": "+1/-1", "above_valence_band_eV": 2.09, "below_conduction_band_eV": 0.57}]}, "structure": {"cell": {"a": 6.421, "b": 6.683, "c": 7.917, "alpha": 90.15, "beta": 90.03, "gamma": 89.86}, "sites": [["Ag", "1a", 0, 0, 0], ["Ag", "1a", 0.4882, 0.3203, 0.515], ["Cd", "1a", 0.9903, 0.4999, 0.2605], ["Zn", "1a", 0.4889, 0.8412, 0.2557], ["Zn", "1a", 0.4868, 0.833, 0.7584], ["Zn", "1a", 0.9888, 0.4995, 0.7581], ["Ga", "1a", 0.4896, 0.3445, 1.0032], ["Ga", "1a", 0.985, 0.9879, 0.5137], ["S", "1a", 0.3424, 0.9647, 0.5087], ["S", "1a", 0.3532, 0.5067, 0.775], ["S", "1a", 0.3851, 0.5047, 0.2431], ["S", "1a", 0.3915, 0.0129, 0.0058], ["S", "1a", 0.8438, 0.3524, 0.9934], ["S", "1a", 0.8523, 0.8547, 0.2726], ["S", "1a", 0.8528, 0.823, 0.7412], ["S", "1a", 0.8839, 0.3138, 0.5241]], "relaxed_in": "r²SCAN", "starting_structure": "a calculated one from the Materials Project"}, "ground_state": {"method": "r²SCAN", "program": "our DFT code", "energy_above_hull_meV_per_atom": 8, "magnetic_order": "none"}, "notes_on_the_results": {"notes": ["VASP then ran HSE06 on three of the defect's structures and on the perfect cell, with the atoms held. Those are the states that were stable in r²SCAN or might become so, and the hybrid hasn't tested any other charge. The valence-band top is the perfect cell's highest level, moved by r²SCAN's step from its k-point to the true top, and the gap of 2.7 eV is HSE06's by our DFT code.", "As the Fermi level rises through the gap, the defect's charge goes from +1 to −1. (+1/−1) lies 2.09 eV above the valence-band top and 0.57 eV below the conduction-band bottom. It takes more than one electron at once (negative U), and there the charge 0 lies 0.54 eV higher by a hydrogen-like estimate.", "Counting from the valence-band top, the study from r²SCAN's energies, in the same gap, has (+1/−1) at 2.00 eV.", "At a charge of +1, it has 1 S at 1.38 Å. At a charge of −1, it has 1 Ga at 1.61 Å, and one Ga atom has moved 0.7 Å towards it.", "HSE06 often makes so wide a gap too narrow, by a few tenths of an eV or, in the widest, by over 2 eV, so levels may lie further from one edge or both than is given, and one just inside the true gap may be missed."]}, "run_times": {"this_property": ["Our DFT code, r²SCAN single point (16 atoms, 36 k-points): 23 s on 4 vCPUs (AMD EPYC).", "Our DFT code, HSE06 single point with band energies (16 atoms, 36 k-points, bands at 1 k-point): 5.1 min on 16 vCPUs (AMD EPYC).", "Our DFT code, r²SCAN single point with band energies (16 atoms, 60 k-points, bands at 4 k-points): 17 s on 16 vCPUs (AMD EPYC).", "Our DFT code, r²SCAN DFPT Γ-point phonons, permittivity and Born charges with their ground state (16 atoms, 48 k-points, further k-points of its own for the field's response): 3.4 min on 16 vCPUs (AMD EPYC).", "pydefect, finite-size charge corrections, 17 runs: 2 to 4 s each on 4 vCPUs, summing to 43 s.", "Its runs, timed or not, include those on the perfect crystal, and the semilocal search for the defect's structures."]}}